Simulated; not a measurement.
{"series": "O at the asymmetric 70° boundary (10 -6 -4 1)/(8 -6 -2 -9) of Ru (hcp)", "what_changes": "the coverage", "about": "These values are gathered from the members' own records, and the series may have further members that aren't given here. A pair of members is compared in the methods that have both. The methods disagree on it if two put it in opposite orders, each by more than any stated margin, and it's otherwise too close to tell if one is within that margin. Signs are counted likewise. A percentage is null where the mean size is within the margin. Agreement between methods doesn't show that they're right.", "quantities": [{"quantity": "the added specific resistance at 300 K, in fΩ m²", "methods_and_checks": ["Plane-wave DFT, of one flat boundary in a small repeat, which r²SCAN relaxed from learned potentials' proposals. Clean, it has about 0.76 fΩ m² in r²SCAN. A resistance is from the Landauer transmission, and leaves out the perfect crystals' ballistic one. We found no usable measurement of what a known amount of an impurity adds to a boundary's resistance. On elemental metals' clean boundaries this method missed its lab check, as in earlier studies, since real polycrystals resisted up to several times as much. These energies haven't been compared with measurements."], "members": [{"member": "1.99 per nm²", "note": "The host has changed its form, which the added resistance includes. With the guests taken out again, r²SCAN relaxes it to 0.47 eV a repeat above the clean form, where it has 0.789 fΩ m² against the clean form's 0.76.", "r²SCAN": 0.032, "PBEsol": 0.027, "LAK": 0.037}, {"member": "3.97 per nm²", "note": "The host has changed its form, which the added resistance includes. With the guests taken out again, r²SCAN relaxes it to 0.50 eV a repeat above the clean form, where it has 0.733 fΩ m² against the clean form's 0.76. Fewer than two of the independent searches ended on a form that r²SCAN puts within 0.03 J/m² of this one, so a lower one may well exist.", "r²SCAN": 0.123, "PBEsol": 0.115, "LAK": 0.132}, {"member": "7.94 per nm²", "note": "The host has changed its form, which the added resistance includes. With the guests taken out again, r²SCAN relaxes it to 0.50 eV a repeat above the clean form, where it has 0.734 fΩ m² against the clean form's 0.76.", "r²SCAN": 0.185, "PBEsol": 0.164, "LAK": 0.204}], "agreement": {"margin": 0.01, "all methods": {"on_each_member's_sign": {"agree": 3, "disagree": 0}, "on_each_pair's_order": {"agree": 3, "disagree": 0}}, "PBEsol against r²SCAN": {"on_each_member's_sign": {"agree": 3, "disagree": 0}, "on_each_pair's_order": {"agree": 3, "disagree": 0}, "mean_difference": -0.0113, "mean_absolute_difference_as_percent_of_the_mean_size": 10.0, "mean_absolute_difference_in_changes_between_members_as_percent_of_their_mean_size": 10.5}, "LAK against r²SCAN": {"on_each_member's_sign": {"agree": 3, "disagree": 0}, "on_each_pair's_order": {"agree": 3, "disagree": 0}, "mean_difference": 0.011, "mean_absolute_difference_as_percent_of_the_mean_size": 9.7, "mean_absolute_difference_in_changes_between_members_as_percent_of_their_mean_size": 9.2}}}, {"quantity": "the segregation energy from the bulk, in eV for each guest, which favours the boundary if negative", "methods_and_checks": ["Plane-wave DFT, of one flat boundary in a small repeat, which r²SCAN relaxed from learned potentials' proposals. Clean, it has about 0.76 fΩ m² in r²SCAN. A resistance is from the Landauer transmission, and leaves out the perfect crystals' ballistic one. We found no usable measurement of what a known amount of an impurity adds to a boundary's resistance. On elemental metals' clean boundaries this method missed its lab check, as in earlier studies, since real polycrystals resisted up to several times as much. These energies haven't been compared with measurements."], "members": [{"member": "1.99 per nm²", "note": "The host has changed its form, which the added resistance includes. With the guests taken out again, r²SCAN relaxes it to 0.47 eV a repeat above the clean form, where it has 0.789 fΩ m² against the clean form's 0.76.", "r²SCAN": -2.72, "PBEsol": -2.8, "RPBE": -2.57}, {"member": "3.97 per nm²", "note": "The host has changed its form, which the added resistance includes. With the guests taken out again, r²SCAN relaxes it to 0.50 eV a repeat above the clean form, where it has 0.733 fΩ m² against the clean form's 0.76. Fewer than two of the independent searches ended on a form that r²SCAN puts within 0.03 J/m² of this one, so a lower one may well exist.", "r²SCAN": -2.78, "PBEsol": -2.84, "RPBE": -2.62}, {"member": "7.94 per nm²", "note": "The host has changed its form, which the added resistance includes. With the guests taken out again, r²SCAN relaxes it to 0.50 eV a repeat above the clean form, where it has 0.734 fΩ m² against the clean form's 0.76.", "r²SCAN": -2.72, "PBEsol": -2.78, "RPBE": -2.58}], "agreement": {"margin": 0.1, "all methods": {"on_each_member's_sign": {"agree": 3, "disagree": 0}, "on_each_pair's_order": {"agree": 0, "disagree": 0, "too_close_to_tell": 3}}, "PBEsol against r²SCAN": {"on_each_member's_sign": {"agree": 3, "disagree": 0}, "on_each_pair's_order": {"agree": 0, "disagree": 0, "too_close_to_tell": 3}, "mean_difference": -0.0667, "mean_absolute_difference_as_percent_of_the_mean_size": 2.4, "mean_absolute_difference_in_changes_between_members_as_percent_of_their_mean_size": null}, "RPBE against r²SCAN": {"on_each_member's_sign": {"agree": 3, "disagree": 0}, "on_each_pair's_order": {"agree": 0, "disagree": 0, "too_close_to_tell": 3}, "mean_difference": 0.15, "mean_absolute_difference_as_percent_of_the_mean_size": 5.5, "mean_absolute_difference_in_changes_between_members_as_percent_of_their_mean_size": null}}}]}